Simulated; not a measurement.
{"formula": "Pd5AuIn3", "space_group": "P6_3/mcm", "property": "Bader charges", "method": {"name": "r²SCAN, with Bader's analysis of the density", "program": "our DFT code", "known_error": "In our tests on over 100 crystals, our DFT code's and VASP's mean charges of an element differed by 0.01 e in the median, and by about 0.3 e at most, in perchlorates, where our DFT code's match a calculation with all the electrons."}, "notes": ["Sites are numbered by element in the order of the structure's list, and are given only where an element's atoms differ by 0.05 e or more.", "A Bader charge is not an oxidation state: in a salt it's usually smaller, and in an alloy it also counts how the atoms share the space.", "Our own script averages the atoms' charges, and gives any maximum of the density on a bond between two like atoms of a non-metal or metalloid to those atoms.", "Electrons between the atoms, as in an electride, count as an atom's unless the density has a maximum there.", "The values leave out spin–orbit coupling."], "structure": {"cell": {"a": 7.923, "c": 5.626}, "sites": [["Pd", "4d", "1/3", "2/3", 0], ["Pd", "6g", 0.3093, 0, 0.25], ["Au", "2b", 0, 0, 0], ["In", "6g", 0.64, 0, 0.25]], "relaxed_in": "r²SCAN", "starting_structure": "a calculated one from the Alexandria database"}, "values": {"mean_charges_e": {"Pd": -0.39, "Au": -0.32, "In": 0.76}, "charges_of_unlike_sites_e": {"Pd1": -0.36, "Pd2": -0.42}, "mean_basin_volumes_Å3": {"Pd": 17.6, "Au": 18.7, "In": 15.5}}, "ground_state": {"method": "r²SCAN", "program": "our DFT code", "energy_above_hull_meV_per_atom": 32, "magnetic_order": "none"}, "run_times": {"this_property": ["Our DFT code, r²SCAN single point with Bader charges (18 atoms, 441 k-points): 23 s on 16 vCPUs (Intel Xeon)."]}}